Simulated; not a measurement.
{"property": "XPS core-level shifts at a defect", "host": "α-Al₂O₃", "formula": "Al2O3", "space_group": "R-3c", "defect": "Si on a site of Al next to an interstitial O", "symbol": "Si_Al–O_i(-1)", "charge": -1, "series": ["Core-level shifts of Si in α-Al₂O₃", "Core-level shifts of the host's atoms around a guest on a site of Al next to an interstitial O in α-Al₂O₃"], "method": "Every value is calculated by DFT, and not measured, in the plane-wave PAW program VASP 6.6.1. The cell has 190 sites, on a lattice from r²SCAN in our DFT code, with one mean-value k-point, a cutoff of 410 eV and the PAW files Al_GW, O and Si_GW. The start is the lowest state of this charge in an earlier search of many sites, shapes and spins, in r²SCAN and HSE06. Its relaxation is in the meta-GGA r²SCAN, as a closed shell. That state's bonds, charges and core levels are used to choose at most three atoms, within 5.5 Å of the defect. On that structure, r²SCAN, the screened hybrid HSE06 and the GGA PBEsol give each one's binding energy as the difference of two total energies (ΔSCF), without and with a whole core hole. Its electron leaves the cell, the valence electrons relax, and the atoms and the other core electrons are held. The hole has no spin, and there is no spin–orbit coupling. Such an energy holds a constant of the PAW file, so only its shift is given, from a reference in the same supercell. Our own code aligns each cell with the perfect one by its far atoms' core levels, and takes out the potential of a charged defect's images, as Kumagai and Oba's point charges (Phys. Rev. B 89, 195205) in the crystal's calculated static permittivity. Bader charges are from critic2, with the smooth valence density summed in the whole density's basins, so they can differ from all-electron ones. The warm-ups start from neutral atoms' density, which in a charged cell draws a harmless warning from VASP's mixer (BRMIX).", "definitions": "A positive shift is to a higher binding energy. It's that between two peaks of one sample, with one Fermi level, in the limit of few defects. A defect that moves the Fermi level also moves all the peaks together, which isn't counted. A charged defect's own potential is counted, with no screening by free carriers or by a nearby defect of the other sign. The initial-state part is from the Kohn–Sham core level in the ground state, and the screening part is the rest, which is negative where the electrons screen the hole better than at the reference. The final state is the one that an SCF with a closed shell reached, and there are no satellites, widths or intensities. Few atoms lie beside a dilute defect, so a shift doesn't show that its peak could be seen. A small v is a vacancy.", "lab_check": "This method missed its lab check, whose mark was a mean miss of 25%. On 36 shifts of a host's atom with one or two known bonds changed, r²SCAN's mean miss was 0.63 eV, or 56% of the measured shifts' mean size (59% in HSE06 and 52% in PBEsol). Of the 34 that were measured at 0.3 eV or more, it gave 33 the right sign and 1 almost no shift, but it gave the smaller shift of Si–H in silicon the wrong sign. All are lines of O, C, Si, Ge or As, so no metal's line was checked, and none was measured at a lone defect in a bulk crystal. They are of the same bond at a surface, at an interface or in a film, where its strain, screening and charge differ. Our shift was too large in 13 of the 14 where our defect was charged (mostly O–H), and too small in 15 of the 22 where it was neutral. On 6 shifts between two forms of a guest, mostly in heavily doped or implanted samples, r²SCAN's mean miss was 2.55 eV (89%), with every sign right. Most of that miss is from two shifts in SiO₂ between forms of opposite charge, which it made about 2.5 times too large.", "known_error": "In our tests in r²SCAN, a cell about twice as large moved 35 shifts at 16 charged defects by a mean 0.02 eV (1.5% of their mean size) and at most 0.08, and 12 shifts at 6 neutral ones by a mean 0.04 eV (6%) and at most 0.15, at a deep defect in silicon. A cutoff of 600 eV with harder PAW files for the light elements moved 20 shifts by a mean 0.01 eV (0.7%). Like atoms' core levels in the perfect cells differ by up to 0.04 eV, and mostly by under 0.01, so a shift of under 0.1 eV means little. Searching 61 defects again, with three times the random moves, found a lower state at 7 of their 183 stable charges (4%).", "notes": ["In our tests on a few gas molecules, the frozen core of this PAW file for Si made Si 2p shifts about 10% larger than all-electron ΔSCF's in PySCF with bonds to F or Cl, and about 20% with bonds to O.", "In our tests on a few gas molecules, the frozen core of this PAW file for Al put two Al 2p shifts a mean 0.15 eV (12%) off all-electron ΔSCF's in PySCF."], "lines": [{"line": "Si 2p", "atom": "Si3", "which": "the defect's own Si", "neighbours_in_r²SCAN": "6 O at 1.70 to 2.00 Å", "Bader_charge_in_r²SCAN_e": 3.21, "against": "the line of Si_Al(+1) in the same crystal", "shift_eV": {"r²SCAN": -0.91, "HSE06": -0.9, "PBEsol": -0.9}, "agreement_between_methods": "The three methods agree on the sign. They span 0.01 eV, or 1% of their mean size.", "parts_in_r²SCAN_eV": {"initial_state": -0.94, "screening": 0.03}, "alignment_and_images_included_in_r²SCAN_eV": -0.56, "reference_sites_in_r²SCAN": [{"neighbours": "6 O at 1.76 to 1.87 Å", "Bader_charge_e": 3.21}]}, {"line": "O 1s", "atom": "O2", "which": "part of the defect itself, on no site of O's own or sharing one", "neighbours_in_r²SCAN": "4 Al at 1.86 to 1.97 Å and 3 O at 2.16 to 2.28 Å", "Bader_charge_in_r²SCAN_e": -1.66, "against": "the line of O in the perfect crystal", "shift_eV": {"r²SCAN": -1.73, "HSE06": -1.69, "PBEsol": -1.63}, "agreement_between_methods": "The three methods agree on the sign. They span 0.10 eV, or 6% of their mean size.", "parts_in_r²SCAN_eV": {"initial_state": -1.73, "screening": 0.0}, "alignment_and_images_included_in_r²SCAN_eV": -0.22, "reference_sites_in_r²SCAN": [{"neighbours": "4 Al at 1.86 to 1.97 Å", "Bader_charge_e": -1.67}]}, {"line": "Al 2p", "atom": "Al14", "which": "the Al whose bonds the defect changes most, or one of several such, which is on or near a site of its own, 2.0 Å from the nearest part of the defect", "neighbours_in_r²SCAN": "7 O at 1.82 to 2.36 Å", "Bader_charge_in_r²SCAN_e": 2.51, "against": "the line of Al in the perfect crystal", "shift_eV": {"r²SCAN": -0.27, "HSE06": -0.24, "PBEsol": -0.29}, "agreement_between_methods": "The three methods agree on the sign. They span 0.05 eV, or 19% of their mean size.", "parts_in_r²SCAN_eV": {"initial_state": -0.23, "screening": -0.04}, "alignment_and_images_included_in_r²SCAN_eV": -0.19, "reference_sites_in_r²SCAN": [{"neighbours": "6 O at 1.86 to 1.97 Å", "Bader_charge_e": 2.51}]}], "structure_in_r²SCAN": {"shape": "One O lies between the sites, with 4 Al at 1.85 to 1.93 Å and 3 O at 2.16 to 2.28 Å. One O lies between the sites, with 4 Al at 1.86 to 1.97 Å and 3 O at 2.16 to 2.28 Å. One Si lies on a 6-fold site of Al, with 6 O at 1.70 to 2.00 Å. A 4-fold site of O is empty, 1.14 Å from the O, 1.09 Å from the O and 4.75 Å from the Si.", "largest_force_eV_per_Å": 0.03, "triplet_above_the_closed_shell_at_this_structure_and_k_point_eV": 6.74, "nearest_and_most_shifted_atoms": {"columns": "atom, x, y and z (Å from the defect's middle), Bader charge (e), and initial-state shift (eV; Al 2p, O 1s and Si 2p) from its own site in the perfect crystal, or for one of the defect's own atoms from its reference", "rows": ["O1 -0.491 0.152 -0.062 -1.66 -1.64", "O2 -0.524 1.227 1.813 -1.66 -1.73", "Si3 1.241 -2.088 -2.650 +3.21 -0.94", "Al4 -1.076 -0.565 1.577 +2.52 -0.19", "Al5 -1.083 1.973 0.206 +2.52 -0.20", "O6 0.721 -0.962 -1.489 -1.67 -0.10", "O7 -0.274 -2.015 -3.470 -1.65 -0.14", "O8 1.967 -3.462 -3.416 -1.67 +0.58", "O9 2.136 -0.772 -3.455 -1.67 +0.35", "Al10 1.235 0.651 -0.504 +2.50 -0.17", "Al11 1.219 0.784 2.316 +2.50 -0.33", "Al12 -1.074 -0.503 -1.765 +2.51 -0.13", "O13 0.545 -3.326 -1.325 -1.67 +0.19", "Al14 -1.048 1.939 3.570 +2.51 -0.23", "O15 2.733 -2.110 -1.323 -1.66 +0.01", "O16 0.724 2.324 3.248 -1.67 -0.81", "O17 -2.121 0.936 -1.455 -1.66 -1.15", "O18 -2.121 0.503 3.276 -1.66 -1.25", "O19 -2.601 -0.685 -3.473 -1.66 -0.68", "O20 -0.396 3.395 5.289 -1.66 -0.84", "O21 -2.644 2.095 5.297 -1.66 -0.86"]}, "references": {"Si_Al(+1)": "One Si lies on a 6-fold site of Al, with 6 O at 1.76 to 1.87 Å."}, "primitive_cell_Å": ["-4.7596 0.0000 0.0000", "2.3798 -4.1219 0.0000", "-2.3798 1.3740 4.3321"], "supercell_matrix": [[-2, -3, -1], [0, 2, -1], [3, 0, -1]], "nearest_image_Å": 12.7}, "run_times": ["r²SCAN relaxation in VASP, with core levels and a triplet's single point, 2 runs (190 to 191 atoms): 410 to 816 s each on 16 vCPUs (AMD EPYC, Intel Xeon).", "r²SCAN relaxation of the perfect cell in VASP, with core levels and Bader charges (190 atoms): 284 s on 16 vCPUs (AMD EPYC).", "r²SCAN single point in VASP, and its Bader charges in critic2, 3 runs (190 to 191 atoms): 226 to 291 s each on 16 vCPUs (AMD EPYC, Intel Xeon).", "r²SCAN single points without a core hole and with each, in VASP, from a semilocal warm-up, 4 runs (190 to 191 atoms): 301 to 617 s each on 16 vCPUs (AMD EPYC).", "HSE06 single point without a core hole, in VASP, from a semilocal warm-up, 3 runs (190 to 191 atoms): 836 to 979 s each on 16 vCPUs (AMD EPYC, Intel Xeon).", "HSE06 single point with a core hole, in VASP, from a semilocal warm-up, 6 runs (190 to 191 atoms): 1,012 to 1,477 s each on 16 vCPUs (AMD EPYC, Intel Xeon).", "PBEsol single points without a core hole and with each, in VASP, from a semilocal warm-up, 4 runs (190 to 191 atoms): 177 to 312 s each on 16 vCPUs (AMD EPYC, Intel Xeon).", "PBEsol single point without a core hole, in VASP, from a semilocal warm-up (190 atoms): 63 s on 16 vCPUs (Intel Xeon)."]}